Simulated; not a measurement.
{"material": "Ga(010) on Si₂N₂O(110) (sinoite structure)", "family": "metal films on covalent crystals", "design": {"metal": "Ga(010)", "substrate": "Si2N2O(110)"}, "interface": "Ga(010) on Si₂N₂O(110) (sinoite structure)", "metal_structure": "α-gallium", "model": "A clean film on a clean face, at 0 K. It is strained to a common cell with at least six of its atoms to a layer, and never to a smaller one or a multiple of that, even where the two lattices match, so it usually meets the face at many different sites. The work of adhesion is the work to part them, or twice the metal's surface energy if that is less. The contact angle follows from it by the Young–Dupré equation.", "method": "r²SCAN+rVV10 with PAW at 450 eV, in the DFT code. The learned potential PET-MAD searched for the face's reconstruction and the film's placing, and DFT relaxed the lowest that it found, with the ceramic's lower half held and the film's outer layers rigid. There is no dipole correction. Each material's crystal and surface energy, and an insulator's band edges, were calculated once beforehand, and aren't among this design's timed runs.", "check_against_measurements": {"summary": "This method failed its check. The work of adhesion was compared with published wetting, mostly read at second hand. Nearly all is of liquid drops, whose works were divided by 0.78, the median ratio of the liquids' measured tensions to the calculated surface energies. On 27 pairs, changes were 0.65 J/m² off, where 0.45 was allowed and predicting none gives 0.61, and the values were 0.7 J/m² too high on average, perhaps because the measured faces were oxidised. Changes of metal on one crystal were 0.44 off, against 0.70, and changes of crystal 0.92, against 0.36. The angle was not scored, and the height and the barrier are unchecked. Only six of the listed crystals were compared, and no film of Sb, Bi or a compound.", "properties": {}}, "caution": "Some of these results are doubtful; see the notes after them.", "work_of_adhesion_J_per_m2": 1.63, "work_to_part_J_per_m2": 1.63, "work_to_part_before_sides_relax_J_per_m2": 2.62, "work_to_part_by_PET_MAD_J_per_m2": 1.4, "given_back_as_sides_relax_J_per_m2": {"film": 0.17, "ceramic": 0.82}, "contact_angle_degrees": 76, "metal_surface_energy_J_per_m2": 1.32, "ceramic_surface_energy_mean_of_both_faces_J_per_m2": 2.17, "first_layer_above_highest_ceramic_atom_angstrom": 2.01, "first_layer_to_nearest_ceramic_atom": {"Ga–N": {"least_angstrom": 1.91, "mean_angstrom": 2.79, "film_atoms": 10, "film_atoms_near_the_least": 4, "near_means_within_angstrom": 0.35}, "Ga–Si": {"least_angstrom": 2.42, "mean_angstrom": 2.84, "film_atoms": 10, "film_atoms_near_the_least": 4, "near_means_within_angstrom": 0.35}, "Ga–O": {"least_angstrom": 2.62, "mean_angstrom": 3.53, "film_atoms": 10, "film_atoms_near_the_least": 1, "near_means_within_angstrom": 0.35}}, "in_the_top_angstrom_of_a_cell_of_the_bare_face": "1 N, 1 Si and 1 O", "area_angstrom2": 101.0, "film_principal_strains": [0.0396, -0.0299], "angle_as_laid_between_film_shortest_in_plane_bond_and_face_shortest_repeat_degrees": 7.4, "k_mesh": [3, 3, 1], "electron_barrier_with_HSE06_edges_eV": 4.12, "ceramic_HSE06_gap_on_its_mesh_eV": 6.68, "barrier_range_over_the_middle_atoms_eV": 0.36, "barrier_definition": "The bulk's HSE06 conduction edge, lined up on the electrostatic potential at the slab's middle atoms, less the slab's r²SCAN+rVV10 Fermi level. The range is the span of those atoms' line-ups. That span is between single sites of a thin, relaxed slab, and isn't the mean's error. In 173 test designs the innermost atoms alone moved the mean by at most about 0.25 eV.", "bulk_HSE06_and_r2SCAN_edges_seconds_on_16_CPUs": 11, "crystals": ["Si₂N₂O is indexed in Cmc21, with a = 8.867 Å, b = 5.481 Å, c = 4.845 Å, as DFT relaxed it. It started from the Crystallography Open Database's entry 2000185, which PET-MAD relaxed first.", "Ga is indexed in Cmce, with a = 4.461 Å, b = 7.564 Å, c = 4.491 Å, as DFT relaxed it."], "structure_relaxed_by_PET_MAD": {"cell_angstrom": [[9.69, 0.0, 0.0], [0.0, 10.424, 0.0], [0.0, 0.0, 30.057]], "elements": ["N", "N", "N", "N", "Si", "Si", "Si", "Si", "O", "O", "O", "O", "N", "N", "N", "N", "Si", "Si", "Si", "Si", "Si", "Si", "Si", "Si", "N", "N", "N", "N", "O", "O", "O", "O", "Si", "Si", "Si", "Si", "N", "N", "N", "N", "N", "N", "N", "N", "Si", "Si", "Si", "Si", "O", "O", "O", "O", "N", "N", "N", "N", "Si", "Si", "Si", "Si", "Si", "Si", "Si", "Si", "N", "N", "N", "N", "O", "O", "O", "O", "Si", "Si", "Si", "Si", "N", "N", "N", "N", "Ga", "Ga", "Ga", "Ga", "Ga", "Ga", "Ga", "Ga", "Ga", "Ga", "Ga", "Ga", "Ga", "Ga", "Ga", "Ga", "Ga", "Ga", "Ga", "Ga", "Ga", "Ga", "Ga", "Ga", "Ga", "Ga", "Ga", "Ga", "Ga", "Ga", "Ga", "Ga", "Ga", "Ga", "Ga", "Ga", "Ga", "Ga", "Ga", "Ga", "Ga", "Ga", "Ga", "Ga", "Ga", "Ga", "Ga", "Ga", "Ga", "Ga", "Ga", "Ga", "Ga", "Ga", "Ga", "Ga", "Ga", "Ga", "Ga", "Ga"], "positions_angstrom": [[0.734, 3.495, 5.5], [0.734, 8.707, 5.5], [5.579, 3.495, 5.5], [5.579, 8.707, 5.5], [2.236, 3.856, 5.913], [2.236, 9.068, 5.913], [7.081, 3.856, 5.913], [7.081, 9.068, 5.913], [2.818, 0.126, 6.029], [2.818, 5.338, 6.029], [7.663, 0.126, 6.029], [7.663, 5.338, 6.029], [3.185, 2.692, 6.653], [3.185, 7.904, 6.653], [8.03, 2.692, 6.653], [8.03, 7.904, 6.653], [4.88, 2.925, 6.9], [4.88, 8.137, 6.9], [0.035, 2.925, 6.9], [0.035, 8.137, 6.9], [2.43, 1.242, 7.186], [2.43, 6.454, 7.186], [7.275, 1.242, 7.186], [7.275, 6.454, 7.186], [0.75, 1.427, 7.472], [0.75, 6.64, 7.472], [5.595, 1.427, 7.472], [5.595, 6.64, 7.472], [0.222, 4.005, 8.137], [0.222, 9.217, 8.137], [5.067, 4.005, 8.137], [5.067, 9.217, 8.137], [4.843, 0.339, 8.589], [4.843, 5.551, 8.589], [9.688, 0.339, 8.589], [9.688, 5.551, 8.589], [3.167, 0.718, 8.65], [3.167, 5.931, 8.65], [8.012, 0.718, 8.65], [8.012, 5.931, 8.65], [0.75, 0.52, 10.121], [0.742, 5.742, 10.147], [5.594, 0.534, 10.136], [5.605, 5.682, 10.123], [2.42, 0.889, 10.198], [2.422, 6.102, 10.203], [7.272, 0.915, 10.207], [7.268, 6.085, 10.199], [2.665, 2.393, 10.75], [2.703, 7.598, 10.772], [7.53, 2.409, 10.798], [7.467, 7.629, 10.652], [3.176, 4.976, 11.264], [3.176, 10.22, 11.297], [8.026, 5.028, 11.34], [8.012, 10.212, 11.275], [4.848, 10.437, 11.598], [4.845, 5.184, 11.582], [-0.002, 10.43, 11.581], [0.016, 5.253, 11.647], [2.426, 3.551, 11.869], [2.442, 8.763, 11.884], [7.306, 3.564, 11.941], [7.261, 8.75, 11.81], [0.76, 3.798, 12.204], [0.762, 8.998, 12.138], [5.624, 3.788, 12.228], [5.594, 9.0, 12.192], [0.255, 1.162, 12.694], [0.325, 6.392, 12.789], [5.126, 1.17, 12.749], [5.064, 6.372, 12.657], [4.827, 2.7, 13.314], [4.818, 7.846, 13.259], [9.718, 2.658, 13.296], [9.673, 7.924, 13.25], [3.189, 3.132, 13.337], [3.183, 8.35, 13.371], [8.067, 3.114, 13.413], [8.013, 8.252, 13.239], [15.142, 7.312, 15.573], [10.059, 8.485, 15.581], [7.785, 13.91, 15.264], [15.18, 10.494, 14.996], [12.427, 14.23, 15.075], [7.966, 7.069, 16.751], [12.897, 9.49, 14.927], [10.327, 12.869, 15.642], [17.278, 9.148, 14.87], [14.917, 13.127, 15.759], [13.165, 8.122, 17.184], [8.98, 10.888, 16.528], [6.272, 15.422, 16.787], [12.646, 12.586, 17.084], [10.759, 6.607, 17.062], [6.092, 8.943, 17.494], [11.465, 10.331, 16.869], [9.485, 14.854, 17.054], [16.273, 11.464, 17.116], [13.263, 5.566, 16.697], [7.564, 7.588, 19.35], [11.44, 9.673, 19.35], [9.502, 13.842, 19.35], [15.316, 11.758, 19.35], [13.378, 5.503, 19.35], [15.955, 5.17, 19.35], [10.141, 7.254, 19.35], [8.203, 11.424, 19.35], [14.017, 9.339, 19.35], [12.079, 13.509, 19.35], [6.595, 9.673, 20.775], [10.47, 11.758, 20.775], [8.533, 5.503, 20.775], [14.346, 13.842, 20.775], [12.408, 7.588, 20.775], [14.986, 7.254, 20.775], [9.172, 9.339, 20.775], [7.234, 13.509, 20.775], [13.048, 11.424, 20.775], [11.11, 5.17, 20.775], [15.316, 6.546, 23.132], [9.502, 8.63, 23.132], [7.564, 12.8, 23.132], [13.378, 10.715, 23.132], [11.44, 14.885, 23.132], [8.203, 6.212, 23.132], [12.079, 8.297, 23.132], [10.141, 12.467, 23.132], [15.955, 10.382, 23.132], [14.017, 14.551, 23.132], [14.346, 8.63, 24.557], [8.533, 10.715, 24.557], [6.595, 14.885, 24.557], [12.408, 12.8, 24.557], [10.471, 6.546, 24.557], [7.234, 8.297, 24.557], [11.11, 10.382, 24.557], [9.172, 14.551, 24.557], [14.986, 12.467, 24.557], [13.048, 6.212, 24.557]]}, "structure_relaxed_by_DFT": {"cell_angstrom": [[9.69, 0.0, 0.0], [0.0, 10.424, 0.0], [0.0, 0.0, 30.057]], "elements": ["N", "N", "N", "N", "Si", "Si", "Si", "Si", "O", "O", "O", "O", "N", "N", "N", "N", "Si", "Si", "Si", "Si", "Si", "Si", "Si", "Si", "N", "N", "N", "N", "O", "O", "O", "O", "Si", "Si", "Si", "Si", "N", "N", "N", "N", "N", "N", "N", "N", "Si", "Si", "Si", "Si", "O", "O", "O", "O", "N", "N", "N", "N", "Si", "Si", "Si", "Si", "Si", "Si", "Si", "Si", "N", "N", "N", "N", "O", "O", "O", "O", "Si", "Si", "Si", "Si", "N", "N", "N", "N", "Ga", "Ga", "Ga", "Ga", "Ga", "Ga", "Ga", "Ga", "Ga", "Ga", "Ga", "Ga", "Ga", "Ga", "Ga", "Ga", "Ga", "Ga", "Ga", "Ga", "Ga", "Ga", "Ga", "Ga", "Ga", "Ga", "Ga", "Ga", "Ga", "Ga", "Ga", "Ga", "Ga", "Ga", "Ga", "Ga", "Ga", "Ga", "Ga", "Ga", "Ga", "Ga", "Ga", "Ga", "Ga", "Ga", "Ga", "Ga", "Ga", "Ga", "Ga", "Ga", "Ga", "Ga", "Ga", "Ga", "Ga", "Ga", "Ga", "Ga"], "positions_angstrom": [[0.734, 3.495, 5.5], [0.734, 8.707, 5.5], [5.579, 3.495, 5.5], [5.579, 8.707, 5.5], [2.236, 3.856, 5.913], [2.236, 9.068, 5.913], [7.081, 3.856, 5.913], [7.081, 9.068, 5.913], [2.818, 0.126, 6.029], [2.818, 5.338, 6.029], [7.663, 0.126, 6.029], [7.663, 5.338, 6.029], [3.185, 2.692, 6.653], [3.185, 7.904, 6.653], [8.03, 2.692, 6.653], [8.03, 7.904, 6.653], [4.88, 2.925, 6.9], [4.88, 8.137, 6.9], [0.035, 2.925, 6.9], [0.035, 8.137, 6.9], [2.43, 1.242, 7.186], [2.43, 6.454, 7.186], [7.275, 1.242, 7.186], [7.275, 6.454, 7.186], [0.75, 1.427, 7.472], [0.75, 6.64, 7.472], [5.595, 1.427, 7.472], [5.595, 6.64, 7.472], [0.222, 4.005, 8.137], [0.222, 9.217, 8.137], [5.067, 4.005, 8.137], [5.067, 9.217, 8.137], [4.843, 0.339, 8.589], [4.843, 5.551, 8.589], [9.688, 0.339, 8.589], [9.688, 5.551, 8.589], [3.167, 0.718, 8.65], [3.167, 5.931, 8.65], [8.012, 0.718, 8.65], [8.012, 5.931, 8.65], [0.747, 0.529, 10.121], [0.739, 5.748, 10.147], [5.592, 0.534, 10.138], [5.6, 5.689, 10.126], [2.42, 0.898, 10.197], [2.421, 6.11, 10.199], [7.27, 0.92, 10.205], [7.266, 6.094, 10.2], [2.69, 2.405, 10.726], [2.726, 7.611, 10.736], [7.541, 2.425, 10.759], [7.483, 7.638, 10.642], [3.169, 4.99, 11.268], [3.174, 10.225, 11.292], [8.02, 5.03, 11.34], [8.011, 10.222, 11.282], [4.847, 10.438, 11.602], [4.843, 5.186, 11.585], [0.002, 10.425, 11.58], [0.012, 5.247, 11.642], [2.42, 3.554, 11.844], [2.439, 8.762, 11.85], [7.294, 3.559, 11.916], [7.264, 8.75, 11.805], [0.748, 3.776, 12.17], [0.758, 8.975, 12.101], [5.612, 3.772, 12.208], [5.595, 8.991, 12.182], [0.3, 1.129, 12.713], [0.336, 6.371, 12.792], [5.118, 1.16, 12.756], [5.091, 6.354, 12.68], [4.82, 2.691, 13.307], [4.824, 7.84, 13.26], [9.715, 2.637, 13.273], [9.694, 7.912, 13.244], [3.173, 3.128, 13.316], [3.177, 8.326, 13.335], [8.054, 3.067, 13.377], [8.023, 8.242, 13.233], [15.165, 7.283, 15.566], [10.145, 8.468, 15.558], [7.697, 13.699, 15.247], [15.095, 10.419, 15.082], [12.39, 14.311, 15.009], [8.031, 7.066, 16.698], [12.788, 9.43, 14.906], [10.364, 12.911, 15.603], [17.253, 9.112, 14.87], [14.888, 13.128, 15.742], [13.161, 8.12, 17.199], [8.976, 10.849, 16.259], [6.286, 15.412, 16.761], [12.676, 12.628, 17.025], [10.701, 6.48, 16.988], [6.132, 8.99, 17.475], [11.432, 10.424, 16.804], [9.28, 14.83, 16.99], [16.404, 11.527, 17.07], [13.248, 5.592, 16.643], [7.561, 7.607, 19.299], [11.437, 9.692, 19.299], [9.499, 13.862, 19.299], [15.313, 11.777, 19.299], [13.375, 5.522, 19.299], [15.952, 5.189, 19.299], [10.138, 7.274, 19.299], [8.2, 11.444, 19.299], [14.014, 9.359, 19.299], [12.076, 13.528, 19.299], [6.592, 9.692, 20.724], [10.468, 11.777, 20.724], [8.53, 5.522, 20.724], [14.344, 13.862, 20.724], [12.406, 7.607, 20.724], [14.983, 7.274, 20.724], [9.169, 9.359, 20.724], [7.231, 13.528, 20.724], [13.045, 11.444, 20.724], [11.107, 5.189, 20.724], [15.313, 6.565, 23.081], [9.499, 8.65, 23.081], [7.561, 12.82, 23.081], [13.375, 10.735, 23.081], [11.437, 14.904, 23.081], [8.2, 6.232, 23.081], [12.076, 8.316, 23.081], [10.138, 12.486, 23.081], [15.952, 10.401, 23.081], [14.014, 14.571, 23.081], [14.344, 8.65, 24.506], [8.53, 10.735, 24.506], [6.592, 14.904, 24.506], [12.406, 12.82, 24.506], [10.468, 6.565, 24.506], [7.231, 8.316, 24.506], [11.107, 10.401, 24.506], [9.169, 14.571, 24.506], [14.983, 12.486, 24.506], [13.045, 6.232, 24.506]]}, "notes_on_the_results": {"warnings": ["The first layer's atoms have moved sideways against one another by 1.0 Å in rms, so that layer has turned or rearranged under the rest of the film, and the results are for that structure. In PET-MAD this placing takes 1.40 J/m² to part, against a median of 1.38 for all 16.", "Ga(010) is a costly face of α-Ga (1.32 J/m², against 0.75 for (100) by the same method), so it overstates how strongly gallium can hold."]}, "run_times": ["search of a film's placings with PET-MAD (140 atoms): 161 s on 16 vCPUs (Intel Xeon).", "r²SCAN+rVV10 relaxation of a slab, 5 runs (60 to 140 atoms): 122 to 1,265 s each on 16 vCPUs (Intel Xeon).", "r²SCAN+rVV10 levels of a slab (140 atoms): 185 s on 16 vCPUs (Intel Xeon)."]}